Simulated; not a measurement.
{"subject": "A step of wet etching: the P–O bond of PO(OH)₂–OPO(OH)₂, attacked in water by HF, with 3 further water molecules", "context": "The cluster is a free molecule that stands for one site of phosphosilicate glass, with no lattice to hold it. The etchant is met in dilute HF. Clusters and etchants are crossed systematically, so this needn't be a workable etch, and one step's rate isn't a film's etch rate.", "cluster_smiles": "O=P(O)(O)[O:2][P:1](=O)(O)O", "etchant_smiles": "[FH:3]", "numbered_atoms": "1 is the centre, 2 leaves it, and 3 or an atom like it attacks. Protons on N, O, S and halogens are free to move, so the names are of the starting forms.", "total_charge": 0, "method": {"search": "A learned potential (OrbMol-v2), with a correction for the solvent that we fitted to DFT, searched at random for the complexes, intermediates and saddles, with protons passing directly or by way of the other molecules. It kept only paths on which the named etchant breaks the named bond, though a water may bind the centre too, and which leave the cluster's other bonds whole. So an attack by another of the molecules, on another bond or on a capping group may be faster. Most of that search ran on a quicker network that we taught to copy the potential, which then refined the lowest. All structures are closed shells, so no path by way of radicals, or of the solid's own electrons and holes, was searched.", "structures_and_vibrations": "B3LYP-D4 in PySCF, in a C-PCM continuum of water with SMD's radii (but at least 2 Å for metals), then converged the lowest candidates, followed each saddle downhill to both its ends by relaxations in short steps, and gave the vibrations, by differences of its forces. Its basis is def2-SVP on H to F, and def2-TZVP on heavier atoms without the main groups' f functions, with diffuse functions on N, chalcogens and halogens. Every structure, vibration and energy here is from DFT or beyond. ", "energies": "Final energies are single points by PySCF, in the def2-TZVPD basis with density fitting, in SMD's continuum of water at 25 °C, with SMD18's radii for Br and I and at least 2 Å for each metal. Elements past Kr have def2's scalar-relativistic core potentials, and there is no other relativity, no spin–orbit coupling and no counterpoise correction. The second continuum is C-PCM, with 1.2 times the van der Waals radii (1.32 Å for H, and at least 2.4 Å for metals) and no surface tensions. The values in a vacuum are on the same structures. There most ions with two or more negative charges don't bind their last electrons, which only the basis holds in. CCSD(T) is a composite estimate of its basis limit in a vacuum, with ωB97M-V's solvation energy added: Hartree–Fock in quadruple zeta, MP2's correlation extrapolated from triple and quadruple zeta (both by PySCF), and Psi4's DLPNO-CCSD(T) less its local MP2 in triple zeta, with its normal cut-offs, but for a tight one on pairs and looser ones on triples. The bases are jun-cc-pV(n+d)Z for H, B to F and Al to Cl, cc-pwCVnZ for the d block, and aug-cc-pwCVnZ less its highest diffuse shell for the heavier p block, with core potentials from Cu on. The d block's outer cores and the heavier p block's d shells are correlated, and other cores are frozen. On 14 small reactions of ours, the local approximation was 0.014 eV (0.6% of their mean size) from canonical CCSD(T) on average, and at most 0.04 eV (3%), and bound every complex a little too weakly.", "charges_and_bond_orders": "Charges, Wiberg's bond orders (both in intrinsic atomic orbitals) and frontier levels are ωB97M-V's in SMD. Atoms are numbered by their lines in that point's own structure, and angles are in degrees.", "free_energies": "A free energy adds to each method's energy the zero-point and thermal terms of a rigid rotor and harmonic oscillator, with Grimme's free-rotor entropy for soft modes, at 1 mol/L. Each state is the lowest arrangement that was found for it, with no symmetry number or entropy of conformers, so values are for one bond. Changes of conformer and of hydrogen bonds, the moves of protons away from an intermediate's centre or within the reactants' and products' complexes, and a metal's uptake of water are all taken to be fast.", "barriers_and_rates": "The barrier is the largest rise in free energy along the path, from the separate reactants, their complex, or any intermediate that is reached before that rise's top. B3LYP-D4, with estimated thermal terms, judges which minima off the path are so reached. But where such a minimum seemed deep enough to raise the barrier, and its way in lay within about 30 kJ/mol of that top, ωB97M-V at 25 °C settles it for all methods. Every method's barrier is along the path that is lowest by ωB97M-V, which needn't be its own lowest. Rates are Eyring's, with no tunnelling or recrossing. The continuum is that of pure water at 25 °C at every temperature, which is a rough stand-in for a hot or concentrated bath, and its own entropy is counted in the energy. Bringing molecules together costs a gas's entropy here, so a barrier from the separate reactants probably grows too fast with temperature, by roughly 15 kJ/mol in 100 K, and these rates give no reliable activation energy."}, "known_errors": "These calculations missed their check against measurements, in every method. On 31 measured rates of molecules in water, ωB97M-V's barriers are 13 kJ/mol (17%) off on average, which is over a hundredfold in rate. It orders 49 of 53 clearly different pairs of molecules' rates rightly, but its differences are about as far off as the measured ones are large. Against 19 etch rates of Si, Ge and their compounds, each taken as one site's barrier, it's 27 kJ/mol (30%) off, and orders only 16 of 21 clear pairs rightly, so it doesn't predict selectivities. Its 22 activation energies are 30 kJ/mol (51%) too low on average. No molecule tested an oxidation, fluoride's attack on Si, or any bond of Si or Ge but Si–O, and nothing tested HfO₂, ZrO₂, a low-k film or any III–V compound but AlN. For 11 hydrolyses on phosphorus, ωB97M-V's barriers are 12 kJ/mol (12%) off on average. In our own tests, three new searches in place of the one, with an earlier and less thorough way of following them up, moved 102 barriers by 4 kJ/mol (6%) on average, 13 of them by over 10, and by at most 26. Converging and vibrating the structures again in a triple-zeta basis on every atom moved 21 smaller cases' barriers by 1.2 kJ/mol (1.4%) on average, and by at most 4. The forces leave out the grid's response. Adding it, on a finer grid, moved 34 structures' free energies by 0.3 kJ/mol on average (0.4% of a typical barrier), and by at most 3.", "separate_reactants": {"about": "The zero of every level is the cluster alone at 1 mol/L, and the etchant together with its waters at 1 mol/L, each in the continuum.", "cluster": {"centre": "P6", "centre's_charge": 2.28, "centre's_neighbours": [{"atoms": "P6–O5", "group": "O(P), which leaves", "length_ang": 1.608, "bond_order": 0.7, "charge": -0.93, "hydrogen_bonds_accepted": 0}, {"atoms": "P6–O7", "group": "O", "length_ang": 1.475, "bond_order": 1.2, "charge": -1.03, "hydrogen_bonds_accepted": 1, "angle_from_the_leaving_atom": 110}, {"atoms": "P6–O8", "group": "OH", "length_ang": 1.564, "bond_order": 0.82, "charge": -0.83, "hydrogen_bonds_accepted": 0, "angle_from_the_leaving_atom": 106}, {"atoms": "P6–O9", "group": "OH", "length_ang": 1.561, "bond_order": 0.82, "charge": -0.83, "hydrogen_bonds_accepted": 0, "angle_from_the_leaving_atom": 104}], "highest_filled_eV": -11.633, "lowest_empty_eV": 0.634}, "etchant_with_its_waters": {"molecules": "HF + 3 H₂O", "highest_filled_eV": -11.694}}, "mechanism": "associative: the centre takes a new group, and the bond breaks afterwards", "lowest_path_found": [{"point": "the reactants' complex", "molecules": "H₃P₂O₇⁻ + HF + H₃O⁺ + 2 H₂O", "free_energy_at_25_C_kJ_per_mol": {"ωB97M-V": -19.3, "PBE0-D3(BJ)": -30.5, "r²SCAN-D4": -33.6, "LC-ωPBE-D3(BJ)": -22.3, "ωB97M-V in C-PCM": -4.7}, "energy_without_thermal_terms_by_ωB97M-V_kJ_per_mol": -83.8, "centre": "P6", "centre's_charge": 2.27, "centre's_neighbours": [{"atoms": "P6–O5", "group": "O(P), which leaves", "length_ang": 1.625, "bond_order": 0.65, "charge": -0.95, "hydrogen_bonds_accepted": 0}, {"atoms": "P6–O7", "group": "O", "length_ang": 1.495, "bond_order": 1.08, "charge": -1.01, "hydrogen_bonds_accepted": 1, "angle_from_the_leaving_atom": 109}, {"atoms": "P6–O8", "group": "O", "length_ang": 1.505, "bond_order": 1.03, "charge": -1.0, "hydrogen_bonds_accepted": 1, "angle_from_the_leaving_atom": 104}, {"atoms": "P6–O9", "group": "OH", "length_ang": 1.579, "bond_order": 0.79, "charge": -0.86, "hydrogen_bonds_accepted": 0, "angle_from_the_leaving_atom": 105}]}, {"point": "saddle 1", "what": "Between the two ends of its descents, P6–F10 forms and H16 moves from F10 to O8.", "unstable_mode_per_cm": "184i", "that_mode_mostly_changes": ["P6–F10"], "free_energy_at_25_C_kJ_per_mol": {"ωB97M-V": 60.4, "PBE0-D3(BJ)": 58.5, "r²SCAN-D4": 50.9, "LC-ωPBE-D3(BJ)": 61.9, "ωB97M-V in C-PCM": 73.7}, "energy_without_thermal_terms_by_ωB97M-V_kJ_per_mol": -11.8, "centre": "P6", "centre's_charge": 2.25, "centre's_neighbours": [{"atoms": "P6–O5", "group": "O(P), which leaves", "length_ang": 1.653, "bond_order": 0.63, "charge": -0.94, "hydrogen_bonds_accepted": 0}, {"atoms": "P6–O7", "group": "O", "length_ang": 1.505, "bond_order": 1.05, "charge": -0.98, "hydrogen_bonds_accepted": 2, "angle_from_the_leaving_atom": 102}, {"atoms": "P6–O8", "group": "OH", "length_ang": 1.584, "bond_order": 0.81, "charge": -0.82, "hydrogen_bonds_accepted": 0, "angle_from_the_leaving_atom": 94}, {"atoms": "P6–O9", "group": "OH", "length_ang": 1.579, "bond_order": 0.82, "charge": -0.82, "hydrogen_bonds_accepted": 0, "angle_from_the_leaving_atom": 93}, {"atoms": "P6–F10", "group": "F", "length_ang": 2.093, "bond_order": 0.23, "charge": -0.69, "hydrogen_bonds_accepted": 1, "angle_from_the_leaving_atom": 170}]}, {"point": "intermediate 1", "what": "an adduct", "molecules": "H₄P₂O₇F⁻ + H₃O⁺ + 2 H₂O", "free_energy_at_25_C_kJ_per_mol": {"ωB97M-V": 34.6, "PBE0-D3(BJ)": 29.7, "r²SCAN-D4": 23.8, "LC-ωPBE-D3(BJ)": 33.1, "ωB97M-V in C-PCM": 44.5}, "energy_without_thermal_terms_by_ωB97M-V_kJ_per_mol": -32.6, "centre": "P6", "centre's_charge": 2.25, "centre's_neighbours": [{"atoms": "P6–O5", "group": "O(P), which leaves", "length_ang": 1.871, "bond_order": 0.42, "charge": -0.99, "hydrogen_bonds_accepted": 0}, {"atoms": "P6–O7", "group": "OH", "length_ang": 1.584, "bond_order": 0.82, "charge": -0.85, "hydrogen_bonds_accepted": 0, "angle_from_the_leaving_atom": 89}, {"atoms": "P6–O8", "group": "O", "length_ang": 1.514, "bond_order": 1.03, "charge": -1.01, "hydrogen_bonds_accepted": 2, "angle_from_the_leaving_atom": 94}, {"atoms": "P6–O9", "group": "OH", "length_ang": 1.604, "bond_order": 0.78, "charge": -0.84, "hydrogen_bonds_accepted": 0, "angle_from_the_leaving_atom": 83}, {"atoms": "P6–F10", "group": "F", "length_ang": 1.679, "bond_order": 0.51, "charge": -0.61, "hydrogen_bonds_accepted": 0, "angle_from_the_leaving_atom": 170}]}, {"point": "saddle 2", "what": "Between the two ends of its descents, H14 moves from O3 to O8.", "unstable_mode_per_cm": "827i", "that_mode_mostly_changes": ["O8–H14", "O3–H14"], "free_energy_at_25_C_kJ_per_mol": {"ωB97M-V": 33.3, "PBE0-D3(BJ)": 26.3, "r²SCAN-D4": 19.1, "LC-ωPBE-D3(BJ)": 29.5, "ωB97M-V in C-PCM": 45.0}, "energy_without_thermal_terms_by_ωB97M-V_kJ_per_mol": -31.0, "note": "By ωB97M-V, with the thermal terms, it lies under a neighbouring minimum, and so is no barrier from that side.", "centre": "P6", "centre's_charge": 2.26, "centre's_neighbours": [{"atoms": "P6–O5", "group": "O(P), which leaves", "length_ang": 1.779, "bond_order": 0.51, "charge": -0.98, "hydrogen_bonds_accepted": 0}, {"atoms": "P6–O7", "group": "OH", "length_ang": 1.603, "bond_order": 0.79, "charge": -0.83, "hydrogen_bonds_accepted": 0, "angle_from_the_leaving_atom": 87}, {"atoms": "P6–O8", "group": "O", "length_ang": 1.548, "bond_order": 0.92, "charge": -0.93, "hydrogen_bonds_accepted": 2, "angle_from_the_leaving_atom": 94}, {"atoms": "P6–O9", "group": "OH", "length_ang": 1.58, "bond_order": 0.83, "charge": -0.85, "hydrogen_bonds_accepted": 0, "angle_from_the_leaving_atom": 89}, {"atoms": "P6–F10", "group": "F", "length_ang": 1.681, "bond_order": 0.51, "charge": -0.61, "hydrogen_bonds_accepted": 0, "angle_from_the_leaving_atom": 174}], "other_changing_bonds": [{"atoms": "O3–H14", "length_ang": 1.199, "bond_order": 0.42}, {"atoms": "O8–H14", "length_ang": 1.216, "bond_order": 0.41}]}, {"point": "intermediate 2", "what": "an adduct", "molecules": "H₅P₂O₇F + 3 H₂O", "free_energy_at_25_C_kJ_per_mol": {"ωB97M-V": 10.3, "PBE0-D3(BJ)": 8.8, "r²SCAN-D4": 4.7, "LC-ωPBE-D3(BJ)": 10.1, "ωB97M-V in C-PCM": 13.6}, "energy_without_thermal_terms_by_ωB97M-V_kJ_per_mol": -58.4, "centre": "P6", "centre's_charge": 2.28, "centre's_neighbours": [{"atoms": "P6–O5", "group": "O(P), which leaves", "length_ang": 1.789, "bond_order": 0.5, "charge": -0.98, "hydrogen_bonds_accepted": 0}, {"atoms": "P6–O7", "group": "OH", "length_ang": 1.581, "bond_order": 0.83, "charge": -0.84, "hydrogen_bonds_accepted": 0, "angle_from_the_leaving_atom": 91}, {"atoms": "P6–O8", "group": "OH", "length_ang": 1.579, "bond_order": 0.84, "charge": -0.85, "hydrogen_bonds_accepted": 0, "angle_from_the_leaving_atom": 93}, {"atoms": "P6–O9", "group": "OH", "length_ang": 1.574, "bond_order": 0.84, "charge": -0.85, "hydrogen_bonds_accepted": 0, "angle_from_the_leaving_atom": 89}, {"atoms": "P6–F10", "group": "F", "length_ang": 1.649, "bond_order": 0.53, "charge": -0.6, "hydrogen_bonds_accepted": 0, "angle_from_the_leaving_atom": 178}]}, {"point": "saddle 3", "what": "Between the two ends of its descents, P6–O5 breaks and H14 moves from O8 to O3.", "unstable_mode_per_cm": "232i", "that_mode_mostly_changes": ["O3–H14", "O8–H14"], "free_energy_at_25_C_kJ_per_mol": {"ωB97M-V": 14.2, "PBE0-D3(BJ)": 12.2, "r²SCAN-D4": 3.1, "LC-ωPBE-D3(BJ)": 17.9, "ωB97M-V in C-PCM": 15.7}, "energy_without_thermal_terms_by_ωB97M-V_kJ_per_mol": -44.9, "centre": "P6", "centre's_charge": 2.31, "centre's_neighbours": [{"atoms": "P6–O5", "group": "O(P), which leaves", "length_ang": 2.157, "bond_order": 0.25, "charge": -1.05, "hydrogen_bonds_accepted": 0}, {"atoms": "P6–O7", "group": "OH", "length_ang": 1.558, "bond_order": 0.86, "charge": -0.84, "hydrogen_bonds_accepted": 0, "angle_from_the_leaving_atom": 84}, {"atoms": "P6–O8", "group": "OH", "length_ang": 1.534, "bond_order": 0.94, "charge": -0.88, "hydrogen_bonds_accepted": 0, "angle_from_the_leaving_atom": 88}, {"atoms": "P6–O9", "group": "OH", "length_ang": 1.553, "bond_order": 0.87, "charge": -0.84, "hydrogen_bonds_accepted": 0, "angle_from_the_leaving_atom": 83}, {"atoms": "P6–F10", "group": "F", "length_ang": 1.601, "bond_order": 0.59, "charge": -0.56, "hydrogen_bonds_accepted": 0, "angle_from_the_leaving_atom": 175}], "other_changing_bonds": [{"atoms": "O3–H14", "length_ang": 1.346, "bond_order": 0.29}, {"atoms": "O8–H14", "length_ang": 1.098, "bond_order": 0.53}]}, {"point": "the products' complex", "molecules": "H₃PO₄ + H₂PO₃F + 3 H₂O", "free_energy_at_25_C_kJ_per_mol": {"ωB97M-V": -51.4, "PBE0-D3(BJ)": -59.3, "r²SCAN-D4": -62.5, "LC-ωPBE-D3(BJ)": -51.7, "ωB97M-V in C-PCM": -46.6}, "energy_without_thermal_terms_by_ωB97M-V_kJ_per_mol": -103.8, "centre": "P6", "centre's_charge": 2.33, "centre's_neighbours": [{"atoms": "P6–O5", "group": "O(P), which leaves", "length_ang": 3.838, "bond_order": 0, "charge": -1.05, "hydrogen_bonds_accepted": 1}, {"atoms": "P6–O7", "group": "OH", "length_ang": 1.555, "bond_order": 0.84, "charge": -0.87, "hydrogen_bonds_accepted": 0}, {"atoms": "P6–O8", "group": "O", "length_ang": 1.481, "bond_order": 1.15, "charge": -1.02, "hydrogen_bonds_accepted": 1}, {"atoms": "P6–O9", "group": "OH", "length_ang": 1.536, "bond_order": 0.9, "charge": -0.9, "hydrogen_bonds_accepted": 0}, {"atoms": "P6–F10", "group": "F", "length_ang": 1.574, "bond_order": 0.63, "charge": -0.53, "hydrogen_bonds_accepted": 0}]}], "barrier": {"at_25_C_kJ_per_mol": {"ωB97M-V": 79.8, "PBE0-D3(BJ)": 89.0, "r²SCAN-D4": 84.4, "LC-ωPBE-D3(BJ)": 84.2, "ωB97M-V in C-PCM": 78.4}, "range_over_the_methods_kJ_per_mol": 10.6, "that_range_as_percent_of_ωB97M-V's_barrier": 13, "by_ωB97M-V_it_runs": "from the reactants' complex to saddle 1", "its_parts_by_ωB97M-V_kJ_per_mol": {"energy_in_a_vacuum": 124.6, "the_continuum": -52.6, "zero_point_energy": 6.2, "thermal_enthalpy": -1.2, "minus_T_times_entropy": 2.7}, "the_same_rise_by_the_structures'_B3LYP-D4_kJ_per_mol": 96.6}, "rates": [{"celsius": 25, "barrier_by_ωB97M-V_kJ_per_mol": 79.8, "log10_of_the_rate_per_second_with_1_mol_per_L_of_etchant": {"ωB97M-V": -1.2, "PBE0-D3(BJ)": -2.8, "r²SCAN-D4": -2.0, "LC-ωPBE-D3(BJ)": -2.0, "ωB97M-V in C-PCM": -0.9}, "log10_of_the_dilute_rate_constant_from_the_separate_reactants_by_ωB97M-V_L_per_mol_s": 2.2}, {"celsius": 80, "barrier_by_ωB97M-V_kJ_per_mol": 80.3, "log10_of_the_rate_per_second_with_1_mol_per_L_of_etchant": {"ωB97M-V": 1.0, "PBE0-D3(BJ)": -0.4, "r²SCAN-D4": 0.3, "LC-ωPBE-D3(BJ)": 0.3, "ωB97M-V in C-PCM": 0.2}}], "another_path": {"mechanism": "associative: the centre takes a new group, and the bond breaks afterwards", "points": ["the reactants' complex", {"point": "held point 1", "what": "No clearly lower saddle was found for this part, in which P6–F10 forms, while H17 moves from O13 to O9. So B3LYP-D4 held that bond at a series of lengths, and relaxed each structure from its neighbour, starting from an arrangement that the learned potential had searched for. This is that scan's highest point.", "scan's_lengths_ang": [1.68, 1.8, 1.96, 2.06, 2.1, 2.15, 2.33], "scan's_B3LYP-D4_energies_above_a_minimum_with_the_bond_whole_kJ_per_mol": [12.8, 17.6, 32.1, 35.3, 36.7, 37.5, 34.0], "free_energy_at_25_C_kJ_per_mol": {"ωB97M-V": 69.5, "PBE0-D3(BJ)": 69.0, "r²SCAN-D4": 63.8, "LC-ωPBE-D3(BJ)": 70.5, "ωB97M-V in C-PCM": 86.6}, "energy_without_thermal_terms_by_ωB97M-V_kJ_per_mol": 3.5, "centre": "P6", "centre's_charge": 2.25, "centre's_neighbours": [{"atoms": "P6–O5", "group": "O(P), which leaves", "length_ang": 1.637, "bond_order": 0.63, "charge": -0.95, "hydrogen_bonds_accepted": 0}, {"atoms": "P6–O7", "group": "OH", "length_ang": 1.585, "bond_order": 0.81, "charge": -0.84, "hydrogen_bonds_accepted": 0, "angle_from_the_leaving_atom": 95}, {"atoms": "P6–O8", "group": "OH", "length_ang": 1.585, "bond_order": 0.81, "charge": -0.84, "hydrogen_bonds_accepted": 0, "angle_from_the_leaving_atom": 96}, {"atoms": "P6–O9", "group": "O", "length_ang": 1.496, "bond_order": 1.08, "charge": -1.0, "hydrogen_bonds_accepted": 1, "angle_from_the_leaving_atom": 102}, {"atoms": "P6–F10", "group": "F", "length_ang": 2.146, "bond_order": 0.22, "charge": -0.77, "hydrogen_bonds_accepted": 0, "angle_from_the_leaving_atom": 170}]}, "intermediate 2", "saddle 3", "the products' complex"], "barrier_at_25_C_kJ_per_mol": {"ωB97M-V": 88.9, "PBE0-D3(BJ)": 99.5, "r²SCAN-D4": 97.4, "LC-ωPBE-D3(BJ)": 92.8, "ωB97M-V in C-PCM": 91.3}}, "net_reaction": {"about": "That bond's reaction with the neutral reagent, between separate molecules in the continuum with no explicit water, each at 1 mol/L but for water, which is pure. Against eight measured equilibria, ωB97M-V's net reactions are 28 kJ/mol (109%) too favourable for the four in which HF replaces a borate's OH, and 6 (47%) off on average for the rest. Against the NBS tables (Wagman et al., J. Phys. Chem. Ref. Data 11, Suppl. 2, 1982), ωB97M-V in SMD hydrates a lone HF 14 kJ/mol (43%) too weakly, and a water 4 kJ/mol (16%) too strongly, which by itself makes the side with HF too high.", "smiles": "F + O=P(O)(O)OP(=O)(O)O >> O=P(O)(O)F + O=P(O)(O)O", "free_energy_at_25_C_kJ_per_mol": {"ωB97M-V": -36.3, "PBE0-D3(BJ)": -32.7, "r²SCAN-D4": -38.3, "LC-ωPBE-D3(BJ)": -32.3, "CCSD(T)": -33.8, "ωB97M-V in C-PCM": -29.7}, "energy_without_thermal_terms_by_ωB97M-V_kJ_per_mol": -26.4}, "starts_in_the_search": 10004, "series": ["PO(OH)₂ bound to a bridge, in which what changes is the group that leaves", "PO(OH)₂–OPO(OH)₂ with each etchant"], "structures_ang": {"the separate cluster": ["O -0.578 -0.201 -2.831", "P -0.527 -0.591 -1.422", "O -1.916 -0.694 -0.712", "O 0.151 -1.978 -1.102", "O 0.312 0.488 -0.564", "P 0.340 0.759 1.021", "O -0.863 0.176 1.643", "O 1.729 0.255 1.533", "O 0.574 2.297 1.148", "H -1.868 -0.530 0.266", "H 1.006 -2.145 -1.539", "H 1.813 -0.707 1.668", "H -0.173 2.870 0.891"], "the reactants' complex": ["O 2.417 -0.654 -0.013", "P 1.259 -0.238 0.931", "O 1.745 0.510 2.119", "O 0.428 -1.491 1.352", "O 0.324 0.635 -0.010", "P -1.133 1.355 -0.013", "O -1.029 2.667 0.697", "O -1.526 1.365 -1.465", "O -2.053 0.397 0.842", "F -1.025 -0.657 -2.669", "O 1.635 -1.463 -2.302", "O -1.572 -2.044 -0.253", "O 0.707 2.815 2.499", "H 1.191 1.910 2.401", "H -0.268 -1.823 0.701", "H -1.250 0.229 -2.185", "H -2.104 -0.530 0.486", "H -1.429 -1.832 -1.197", "H 1.610 -2.431 -2.368", "H 0.710 -1.170 -2.446", "H 2.121 -1.016 -0.938", "H -2.071 -2.876 -0.222", "H 1.349 3.522 2.304", "H -0.035 2.822 1.751"], "saddle 1": ["O 4.035 -1.563 -0.158", "P 2.745 -0.904 0.087", "O 2.829 0.670 0.140", "O 2.100 -1.404 1.425", "O 1.704 -1.212 -1.078", "P 0.261 -0.506 -1.466", "O 0.477 0.922 -1.043", "O -0.585 -1.482 -0.548", "O 0.385 -0.905 -2.989", "F -1.656 0.046 -2.101", "O -0.910 1.692 0.968", "O -3.079 1.094 -0.177", "O -0.038 -0.251 2.524", "H 2.007 1.076 -0.255", "H 1.289 -0.933 1.784", "H -1.541 -1.331 -0.660", "H -0.428 -0.655 -3.468", "H -2.634 0.730 -0.991", "H -0.318 1.486 0.163", "H -1.867 1.491 0.605", "H -0.664 0.981 1.638", "H -3.594 1.862 -0.471", "H 0.192 0.039 3.423", "H -0.712 -0.943 2.645"], "intermediate 1": ["O 2.212 1.073 0.570", "P 1.213 0.777 -0.508", "O 0.085 1.878 -0.591", "O 1.977 0.790 -1.882", "O 0.501 -0.582 -0.365", "P -1.289 -1.082 -0.145", "O -1.321 -1.511 -1.669", "O -1.726 0.303 0.285", "O -0.664 -2.115 0.910", "F -2.796 -1.796 0.044", "O 1.419 1.011 2.937", "O -1.081 1.008 2.818", "O 0.530 -0.714 -3.502", "H -0.776 1.459 -0.257", "H 1.487 0.289 -2.600", "H -0.565 -1.215 -2.241", "H -1.343 -2.709 1.273", "H 1.779 1.027 1.945", "H 0.360 1.011 2.895", "H 1.703 0.175 3.348", "H -1.364 0.765 1.897", "H -1.436 1.897 2.979", "H 1.022 -1.453 -3.897", "H 0.072 -0.285 -4.243"], "saddle 2": ["O 1.986 1.575 -0.314", "P 1.043 1.037 -1.346", "O -0.178 1.911 -1.678", "O 1.911 0.817 -2.660", "O 0.470 -0.356 -0.905", "P -1.186 -1.004 -0.916", "O -0.812 -1.679 -2.322", "O -1.853 0.392 -0.885", "O -0.873 -1.784 0.422", "F -2.677 -1.780 -0.943", "O 1.057 1.172 2.015", "O -1.451 1.583 1.677", "O 1.346 -1.439 1.906", "H -1.115 1.262 -1.307", "H 1.405 0.520 -3.437", "H -1.541 -2.216 -2.678", "H 0.005 -1.604 0.852", "H 1.475 1.408 1.096", "H 0.042 1.331 1.916", "H 1.183 0.175 2.092", "H -2.003 1.174 2.362", "H -1.716 1.152 0.835", "H 2.199 -1.675 1.504", "H 1.283 -1.972 2.716"], "intermediate 2": ["O 1.414 1.873 1.323", "P 0.390 1.589 0.168", "O -0.777 2.522 0.206", "O 1.249 1.678 -1.132", "O -0.084 0.104 0.303", "P -1.504 -0.699 1.037", "O -0.650 -1.081 2.311", "O -2.371 0.620 1.029", "O -1.560 -1.686 -0.188", "F -2.785 -1.496 1.703", "O 1.944 -0.370 2.583", "O 0.052 0.970 -3.281", "O 0.040 -1.600 -2.298", "H -1.904 1.449 0.702", "H 0.751 1.460 -2.005", "H 0.305 -0.806 2.321", "H -0.891 -1.559 -0.922", "H 2.209 -0.314 3.516", "H 1.720 1.055 1.822", "H 2.597 -0.951 2.158", "H -0.849 1.326 -3.344", "H -0.056 0.015 -3.056", "H -0.215 -2.339 -2.874", "H 0.973 -1.760 -2.080"], "saddle 3": ["O 1.850 1.737 1.035", "P 0.651 1.402 0.062", "O -0.568 2.271 0.341", "O 1.291 1.743 -1.329", "O 0.276 -0.067 0.187", "P -1.531 -0.880 1.039", "O -0.614 -1.257 2.241", "O -2.146 0.524 0.968", "O -1.507 -1.784 -0.223", "F -2.816 -1.607 1.659", "O 1.727 -0.172 2.893", "O -0.230 1.082 -3.314", "O -0.088 -1.535 -2.395", "H -1.507 1.374 0.694", "H 0.680 1.557 -2.124", "H 0.287 -0.829 2.342", "H -0.869 -1.595 -0.984", "H 1.670 0.084 3.828", "H 1.886 1.104 1.807", "H 2.470 -0.795 2.841", "H -1.131 1.433 -3.231", "H -0.302 0.124 -3.096", "H -0.347 -2.265 -2.982", "H 0.868 -1.646 -2.258"], "the products' complex": ["O 1.746 1.574 0.821", "P 0.864 1.230 -0.436", "O -0.629 1.622 -0.120", "O 1.355 2.314 -1.444", "O 1.002 -0.182 -0.891", "P -1.641 -1.467 1.577", "O -0.203 -1.877 2.006", "O -1.875 -0.007 1.497", "O -2.042 -2.331 0.372", "F -2.562 -2.068 2.703", "O 1.348 -0.003 2.940", "O 0.593 2.065 -3.901", "O -0.940 -1.755 -1.767", "H -1.122 0.983 0.483", "H 1.037 2.204 -2.405", "H 0.379 -1.151 2.409", "H -1.569 -2.107 -0.571", "H 0.943 0.495 3.671", "H 1.611 0.983 1.617", "H 2.177 -0.364 3.301", "H -0.311 2.395 -4.037", "H 0.555 1.128 -4.156", "H -0.526 -2.531 -2.177", "H -0.189 -1.153 -1.494"], "held point 1": ["O 1.243 0.493 2.251", "P 0.348 1.420 1.355", "O -0.247 2.531 2.117", "O 1.209 1.965 0.162", "O -0.678 0.384 0.738", "P -1.974 0.371 -0.262", "O -3.042 0.289 0.907", "O -1.742 1.817 -0.868", "O -1.699 -0.842 -1.093", "F -3.795 0.639 -1.366", "O 2.097 0.277 -1.691", "O 1.389 -2.041 1.466", "O 0.626 -1.796 -1.047", "H -2.506 2.028 -1.443", "H 1.563 1.306 -0.506", "H -3.931 0.330 0.498", "H -0.351 -1.423 -1.054", "H 1.923 0.634 -2.579", "H 1.341 -0.462 1.959", "H 3.055 0.115 -1.659", "H 0.799 -2.590 2.011", "H 2.269 -2.445 1.551", "H 1.217 -1.040 -1.362", "H 0.887 -1.959 -0.087"]}, "run_times": ["search by a learned potential (OrbMol-v2) plus a model of solvation (24 atoms): 781 s on 32 vCPUs (AMD EPYC).", "convergence of saddles, with the descents to their ends, by B3LYP-D4 in C-PCM water, in PySCF, 4 runs (24 atoms): 341 to 982 s each on 8 vCPUs (AMD EPYC).", "relaxation of the lowest candidates by B3LYP-D4 in C-PCM water, in PySCF, 7 runs (24 atoms): 49 to 639 s each on 8 vCPUs (AMD EPYC, Intel Xeon).", "vibrations by B3LYP-D4 in C-PCM water, in PySCF, 10 runs (13 to 24 atoms): 188 to 938 s each on 16 vCPUs (AMD EPYC, Intel Xeon).", "def2-TZVPD single points in PySCF, in four functionals in SMD water, and in ωB97M-V also in C-PCM and a vacuum, 16 runs (2 to 24 atoms): 11 to 1,395 s each on 4 vCPUs (AMD EPYC, Intel Xeon).", "search by a learned potential (OrbMol-v2) plus a model of solvation, 4 runs (11 to 24 atoms): 125 to 689 s each on 16 vCPUs (AMD EPYC).", "relaxed scan of a bond by B3LYP-D4 in C-PCM water, in PySCF (24 atoms): 382 s on 8 vCPUs (AMD EPYC).", "relaxation of the lowest candidates by B3LYP-D4 in C-PCM water, in PySCF, 9 runs (2 to 13 atoms): 12 to 164 s each on 4 vCPUs (AMD EPYC, Intel Xeon).", "vibrations by B3LYP-D4 in C-PCM water, in PySCF, 5 runs (2 to 11 atoms): 7 to 113 s each on 4 vCPUs (AMD EPYC, Intel Xeon).", "search by a learned potential (OrbMol-v2) plus a model of solvation, 3 runs (2 to 8 atoms): 11 to 161 s each on 4 vCPUs (AMD EPYC)."]}